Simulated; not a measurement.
{"formula": "ScFeNi2C", "space_group": "P4/mmm", "property": "magnetic ground state among collinear orders", "method": {"name": "r²SCAN", "program": "dft", "known_error": "On metals of V to Ni other than oxides and halides in our tests, it told rightly whether a magnet has a net moment or is an antiferromagnet in 82 of 96, made strong magnets' net moments 14% too large on average, and gave moments to 13 of 22 that have no magnetic order. Its competing phases and elements may have used any of our builds. Put on one zero, their energies agreed within 0.13 meV per atom in nine of ten, but about one magnetic run in fifty ended in another state."}, "notes": ["The moments are spins alone, and a site's is that within a sphere whose radius is about 0.4 of its atom's shortest bond.", "r²SCAN puts the magnetic metals Cr, Fe and Co too low in energy beside many of their compounds, so one that has been made can seem unstable, most of all where that element is among its competing phases.", "Plain r²SCAN's moments in the antiferromagnetic metals that we tested were about right where the measured ones are large, but 1 to 2 μB too high where those are about 2 μB or less. Plain r²SCAN also gives moments, small or large, to many metals that have no magnetic order."], "caution": "Some of these results are doubtful; see the notes after them.", "values": {"magnetic_order": "antiferromagnetic", "kind_of_order_is_decided_in_this_method": true, "net_moment_μB_per_formula_unit": 0.0, "site_moments_μB": {"Sc": [0.17, -0.17], "Fe": [1.87, -1.87]}, "list_of_orders": [{"order": "the ground state's order (spins opposed in none of the Fe–Fe pairs at 3.84 Å and all at 3.91 Å)", "energy_meV_per_magnetic_atom": -0.7}, {"order": "parallel spins", "energy_meV_per_magnetic_atom": 0}, {"order": "spins opposed in none of the Fe–Fe pairs at 3.84 Å and half at 3.91 Å", "energy_meV_per_magnetic_atom": 0.8}, {"order": "spins opposed in 1/4 of the Fe–Fe pairs at 3.84 Å and all at 3.91 Å", "energy_meV_per_magnetic_atom": 11.3}, {"order": "spins opposed in all of the Fe–Fe pairs at 3.84 Å and all at 3.91 Å", "energy_meV_per_magnetic_atom": 116}]}, "structure": {"cell": {"a": 3.86, "c": 3.847}, "sites": [["Sc", "1a", 0, 0, 0], ["Fe", "1c", 0.5, 0.5, 0], ["Ni", "2e", 0, 0.5, 0.5], ["C", "1d", 0.5, 0.5, 0.5]], "relaxed_in": "r²SCAN", "starting_structure": "a calculated one from the Alexandria database"}, "ground_state": {"method": "r²SCAN", "program": "dft", "energy_above_hull_meV_per_atom": 138}, "notes_on_the_results": {"notes": ["By their coarse meshes of k-points, the list's energies can be several meV off.", "Spins are opposed in 1/3 of the Fe–Fe pairs at 3.86 Å and in 2/3 at 5.45 Å. The spins form alternating (001) layers, 3.8 Å apart.", "This is the lowest state found from 13 collinear starts. The list's distances and energies, per Fe, are from rougher runs with fewer k-points, on the structure relaxed from parallel spins. With the two compared states relaxed and with the full k-points, this state lies 12.9 meV per Fe below parallel spins. The list leaves out further states, from +34 up.", "This order ends lower than in the list, after a relaxation that strains the crystal by up to 1.5%."]}}